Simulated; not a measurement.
{"formula": "Rb3ThPu2S6", "space_group": "C2/m", "property": "relaxed structure and formation energy", "method": {"name": "r²SCAN+rVV10", "program": "our DFT code", "known_error": "On compounds of Pa to Cm in our tests, with or without rVV10, it missed over 50 measured formation enthalpies by 0.07 to 0.08 eV per atom and 147 volumes by 2.2% on average."}, "notes": ["A learned potential took the relaxation's first steps, and DFT finished it. No distortion of lower symmetry was looked for, except any that an order of spins or orbitals brings, so the crystal may be unstable against one.", "The values with spin–orbit coupling rest on a further run, with no atom moved and the spins started along c. All the others leave it out. With Pa to Cm we haven't tested the coupling's effect on the formation energy against measurement, and it can differ much between functionals and between programs.", "The hull is built from a list of measured and predicted phases of these elements, in the same method. Most of those were relaxed by a learned potential and then loosely by DFT, which in a few left the potential's cell as it was.", "In our tests the cohesive energies of Th to Cm missed by up to 1 eV per atom.", "The density takes Pu's mass number as 244.", "The states at the Fermi level are averaged over about 0.1 eV.", "A label such as Rb1 counts that element's sites, in the structure's order.", "The formation energy is relative to bcc Rb, fcc Th, distorted δ-Pu (not its usual form, antiferromagnetic in r²SCAN+rVV10, unlike the real metal) and orthorhombic S₈.", "Our list of phases has no other structure of this formula, so none was compared.", "A partly filled 5f shell has several states in r²SCAN, and a calculation can end in one that is up to 0.1 eV per atom above the lowest, with another gap and another ranking of the magnetic orders. In our tests, r²SCAN's volumes for metals with moments on plutonium ran from 6% too small to 10% too large.", "The moments on plutonium are the spins alone, without the orbital moment, which opposes the spin and is usually as large or larger. The real moments on plutonium, and their order, may be quite different, and in many such metals they vanish. With five 5f electrons plutonium's real moment is about 1 μB at most, and with six it is zero, so a larger spin here doesn't mean a larger real moment.", "Thorium and plutonium have no stable isotopes, so this crystal is radioactive.", "r²SCAN+rVV10 can give a metal moments that are too large, or that the real one lacks, and can choose the wrong order."], "caution": "Some of these results are doubtful; see the notes after them.", "structure": {"cell": {"a": 7.231, "b": 12.592, "c": 7.973, "beta": 107.72}, "sites": [["Rb", "2a", 0, 0, 0], ["Rb", "4g", 0, 0.3309, 0], ["Th", "2d", 0, 0.5, 0.5], ["Pu", "4h", 0, 0.1666, 0.5], ["S", "4i", 0.2368, 0, 0.6981], ["S", "8j", 0.2295, 0.3363, 0.6977]], "relaxed_in": "r²SCAN+rVV10", "before_relaxation": {"source": "a calculated one from the Alexandria database", "space_group": "C2/m", "cell": {"a": 7.259, "b": 12.574, "c": 8.052, "beta": 107.48}, "sites": [["Rb", "2a", 0, 0, 0], ["Rb", "4g", 0, 0.3319, 0], ["Th", "2d", 0, 0.5, 0.5], ["Pu", "4h", 0, 0.1666, 0.5], ["S", "4i", 0.2341, 0, 0.6937], ["S", "8j", 0.2297, 0.3347, 0.6934]]}}, "values": {"formation_energy_eV_per_atom": -1.978, "energy_above_hull_meV_per_atom": 13, "cohesive_energy_eV_per_atom": 4.87, "band_gap_eV": 0.0, "states_at_fermi_level_per_eV_per_atom": 0.64, "unenhanced_sommerfeld_coefficient_mJ_per_K2_per_mol_of_atoms": 1.52, "density_g_per_cm3": 5.61, "volume_Å3_per_atom": 28.81, "magnetic_order": "ferromagnetic", "kind_of_order_is_decided_in_this_method": false, "net_moment_μB_per_formula_unit": 11.0, "formation_energy_with_spin_orbit_eV_per_atom": -1.955, "band_gap_with_spin_orbit_eV": 0.0, "states_at_fermi_level_with_spin_orbit_per_eV_per_atom": 0.63, "dimensions_of_bonding": 3, "is_polar": false, "nearest_neighbours_Å": {"Th–S": 2.81, "Pu–S": 2.86, "Rb–S": 3.32}, "neighbours": {"Rb1": "6 S (4 at 3.32 and 2 at 3.35 Å) [RbS₆ octahedron, angles 77 to 103°]", "Rb2": "6 S (2 at 3.32, 2 at 3.34 and 2 at 3.35 Å) [RbS₆ octahedron, angles 76 to 103°]", "Th": "6 S (4 at 2.81 and 2 at 2.82 Å) [ThS₆ octahedron, angles 86 to 94°]", "Pu": "6 S (4 at 2.86 and 2 at 2.87 Å) [PuS₆ octahedron, angles 84 to 95°]", "S1": "1 Th at 2.82 Å, 2 Pu at 2.86 Å and 3 Rb (2 at 3.34 and 1 at 3.35 Å)", "S2": "1 Th at 2.81 Å, 2 Pu at 2.86 and 2.87 Å and 3 Rb (2 at 3.32 and 1 at 3.35 Å)"}, "lowest_mixture_of_other_formulas": [{"formula": "Rb2ThS3", "space_group": "C2/m", "share_of_atoms": 0.5, "formation_energy_eV_per_atom": -1.954, "structure_is_from": "Alexandria"}, {"formula": "RbPuS2", "space_group": "R-3m", "share_of_atoms": 0.333, "formation_energy_eV_per_atom": -1.953, "structure_is_by_analogy": true}, {"formula": "PuS", "space_group": "R-3m", "share_of_atoms": 0.167, "formation_energy_eV_per_atom": -2.178, "structure_is_from": "the Materials Project"}], "energy_above_that_mixture_meV_per_atom": 13}, "repeats": [{"of": "relaxation and ground state", "report": ["VASP relaxed Rb₃ThPu₂S₆ again in r²SCAN+rVV10, from our DFT code's structure but with its own starting spins, with VASP's own PAW files and energies of the elements. Our DFT code's values are in brackets.", "It has space group C2/m, with a = 7.208 Å (7.231 Å), b = 12.557 Å (12.592 Å), c = 7.982 Å (7.973 Å), β = 107.63° (107.72°), and no atom shifted by more than 0.012 Å within the cell.", "Formation energy: −1.968 eV per atom (−1.978).", "Volume: 28.69 Å³ per atom (28.81).", "Gap: 0.00 eV (0.00).", "Net moment: 11.00 μB per formula unit (11.00).", "Largest site moment: 4.96 μB (5.01).", "Magnetism: undecided, since the lowest states are too close to rank with confidence. One has opposed spins and no net moment, and the results here are for another, which is ferromagnetic, with a net moment of 11.00 μB per formula unit (μ₀M = 0.372 T). The moments within atomic spheres, whose radii are about 0.4 of each atom's shortest bond and so grow with it, are Th 0.08, Pu 4.96, S1 −0.03, S2 −0.03 μB.", "This is the lowest state found from 11 collinear starts. On the structure relaxed from parallel spins, rougher runs with fewer k-points give the states these energies in meV per Pu, by the share of Pu–Pu pairs that are opposed: parallel, 0; none at 4.17 Å, none at 7.21 Å and all at 7.98 Å, +4.1; 1/3 at 4.17 Å, all at 7.21 Å and none at 7.98 Å, +22; 1/3 at 4.17 Å, none at 7.21 Å and none at 7.98 Å, +24; all at 4.17 Å, none at 7.21 Å and all at 7.98 Å, +51. With the full k-points, and relaxed only where that promised a gain, the best other state lies 2.7 meV per Pu higher. The list leaves out further states, from +24 up."], "run_times": {"this_calculation": ["The learned potential PET-OMat, finite-difference Hessian to precondition DFT's relaxation (12 atoms): 14 s on 4 vCPUs (AMD EPYC)."]}}], "notes_on_the_results": {"notes": ["Through its 6 S, Th shares edges with 6 Pu. Through its 6 S, Pu shares edges with 3 Th and 3 Pu. That count leaves out Rb.", "The magnetic order is undecided, since the lowest states are too close to rank with confidence.", "Its Fermi level lies about 0.1 eV above a gap of about 0.3 eV, with 1 electron between them for every 12 atoms. DFT can miss strong correlation in the 5f bands of plutonium, so the real states at the Fermi level may be quite different."]}, "run_times": {"relaxation_and_ground_state": ["The learned potential PET-OMat, first guess at the structure, which DFT may not use (12 atoms): 7 s on 4 vCPUs (Intel Xeon).", "Our DFT code, r²SCAN+rVV10 single point (12 atoms, 30 k-points, spin-polarised): 2.7 min on 4 vCPUs (AMD EPYC).", "Our DFT code, r²SCAN+rVV10 single point, 16 runs (spin-polarised): from 38 s (12 atoms, 96 k-points, light settings) to 4.1 min (24 atoms, 147 k-points) on 16 vCPUs, summing to 30 min.", "Our DFT code, r²SCAN+rVV10 relaxation, with its SCF unconverged (12 atoms, 108 k-points, spin-polarised): 3.3 min on 16 vCPUs (Intel Xeon).", "Our DFT code, r²SCAN+rVV10 relaxation (12 atoms, 108 k-points, spin-polarised, 5 steps): 16 min on 16 vCPUs (Intel Xeon).", "Our DFT code, r²SCAN+rVV10 single point with band energies, 3 runs (12 atoms, 294 k-points, spin-polarised): from 3.8 min (bands at 215 k-points) to 5.0 min (bands at 60 k-points) on 16 vCPUs (Intel Xeon), summing to 13 min.", "Our DFT code, r²SCAN+rVV10 single point with density of states (12 atoms, 4×4×4 k-mesh, 8×8×8 k-mesh for the density of states, spin-polarised): 3.1 min on 16 vCPUs (Intel Xeon).", "Our DFT code, r²SCAN+rVV10+SOC single point with density of states (12 atoms, 4×4×4 k-mesh, 8×8×8 k-mesh for the density of states): 12 min on 16 vCPUs (Intel Xeon).", "Together these used 21 vCPU-hours."]}}